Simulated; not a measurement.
{"formula": "Ba6Mg23", "space_group": "Fm-3m", "property": "magnetic ground state among collinear orders", "method": {"name": "r²SCAN", "program": "dft", "known_error": "On metals with no moment on V to Ni or in an f shell in our tests, it told rightly whether a magnet has a net moment or is an antiferromagnet in 4 of 7, gave moments to 7 of 18 that have no magnetic order, and made weak magnets' moments several times too large. Its competing phases and elements may have used one too. Put on one zero, their energies agreed within 0.13 meV per atom in nine of ten, but about one magnetic run in fifty ended in another state."}, "notes": ["The moments are spins alone, and a site's is that within a sphere whose radius is about 0.4 of its atom's shortest bond.", "The polarisation is averaged over about 0.1 eV."], "caution": "Some of these results are doubtful; see the notes after them.", "values": {"magnetic_order": "ferromagnetic", "kind_of_order_is_decided_in_this_method": true, "net_moment_μB_per_formula_unit": 0.88, "magnetisation_T": 0.012, "site_moments_μB": {"Ba": 0.03}, "spin_polarisation_at_fermi_level_percent": 1}, "structure": {"cell": {"a": 15.213}, "sites": [["Ba", "24e", 0.2888, 0, 0], ["Mg", "4a", 0, 0, 0], ["Mg", "24d", 0, 0.25, 0.25], ["Mg", "32f", 0.1234, 0.1234, 0.1234], ["Mg", "32f", 0.3223, 0.3223, 0.3223]], "relaxed_in": "r²SCAN", "starting_structure": "a calculated one from the Materials Project"}, "ground_state": {"method": "r²SCAN", "program": "dft", "energy_above_hull_meV_per_atom": 0}, "notes_on_the_results": {"notes": ["By their coarse meshes of k-points, the list's energies can be several meV off.", "DFT often gives a metal weak moments that the real one lacks, so this one's may not be real.", "This is the lowest state found from eight collinear starts. The list's distances and energies, per Ba, are from rougher runs with fewer k-points, on the structure relaxed from parallel spins. With the full k-points, and relaxed only where that promised a gain, the best other state lies 25 meV per Ba higher. Most of the moment lies outside the spheres of the atoms that count as magnetic, so these energies aren't couplings between those atoms' spins."]}}